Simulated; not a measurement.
{"formula": "Tl6CoCl8", "space_group": "R-3m", "property": "band gap", "method": {"name": "HSE06, without phonons or spin–orbit coupling, but for the values that name the coupling", "program": "dft", "known_error": "In our tests on 44 magnetic insulators of 3d metals, HSE06 missed the measured gap, mostly an edge of absorption, by 0.7 eV on average, and was usually too wide."}, "notes": ["Excitations within a partly filled d shell can absorb light far below this gap.", "That is with the moments along c, and is only an estimate, since a magnet's band edges may be other states in the two methods.", "The remaining notes are on the crystal's structure and ground state.", "r²SCAN+U+rVV10 can choose the wrong magnetic order, or give one to a crystal that really has none.", "With a U, an order of the d orbitals can distort a crystal far more than it really does."], "caution": "The crystal's structure or ground state is in some doubt; see the notes after the results.", "structure": {"cell": {"a": 8.868, "c": 21.561}, "sites": [["Tl", "9d", 0.5, 0, 0.5], ["Tl", "9e", 0.5, 0, 0], ["Co", "3a", 0, 0, 0], ["Cl", "6c", 0, 0, 0.25], ["Cl", "18h", 0.1333, 0.8667, 0.0664]], "relaxed_in": "r²SCAN+U+rVV10 (U = 2.3 eV on Co)", "starting_structure": "a calculated one, made by putting other elements into a structure from the Materials Project or the Crystallography Open Database and relaxing it with the learned potential PET-OMat"}, "values": {"band_gap_eV": 3.17, "gap_type": "direct", "valence_top_at": "Γ", "conduction_bottom_at": "Γ", "least_direct_gap_eV": 3.17, "band_gap_with_spin_orbit_eV": 3.07, "sizes_of_the_largest_moments_within_atomic_spheres_μB": {"Co": 2.71}}, "ground_state": {"method": "r²SCAN+U+rVV10", "program": "dft", "energy_above_hull_meV_per_atom": 66, "band_gap_eV": 2.55, "band_gap_with_spin_orbit_eV": 2.45, "magnetic_order": "ferromagnetic", "kind_of_order_is_decided_in_this_method": false}, "notes_on_the_results": {"notes": ["Both edges belong to the minority spin.", "The gap with spin–orbit coupling is HSE06's, less the 0.10 eV that the coupling takes from the gap in r²SCAN+U+rVV10 on this structure.", "The remaining notes are on the crystal's structure and ground state.", "The crystal's structure is within 0.1 Å of space group Fm-3m.", "The crystal's relaxation began in space group Fm-3m with 15 atoms in the primitive cell, and didn't keep that symmetry.", "The magnetic order is undecided, since the lowest states are too close to rank with confidence. The spins lie 8.8 Å or more apart and hardly couple, so they would be paramagnetic at all but the lowest temperatures.", "The gap depends on the order: in r²SCAN+U+rVV10 and on the same k-points, another state, with opposed spins and no net moment, has a gap that is 0.05 eV wider."]}, "run_times": {"this_property": ["HSE06 single point with band energies (15 atoms, 16 k-points, bands at 2 k-points, spin-polarised): 75 s on 16 vCPUs (Intel Xeon)."]}}